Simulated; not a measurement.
{"formula": "BaSrCaMgSi2O8", "space_group": "P3m1", "property": "band gap under pressure", "method": {"name": "r²SCAN, from cells of slightly less and more volume with the shape and atoms relaxed, at 0 K", "program": "dft", "known_error": "In our tests of r²SCAN on nine mostly stiff crystals without moments, the gap's dE/d ln V was on average 1.0 eV from the measured one and its dE/dP 7 meV per GPa, though a soft crystal's error per GPa can be many times that."}, "notes": ["The remaining notes are on the crystal's structure and ground state.", "The gap in r²SCAN is typically 20 to 30% too narrow, by our tests."], "structure": {"cell": {"a": 5.463, "c": 6.908}, "sites": [["Ba", "1a", 0, 0, 0], ["Sr", "1b", "1/3", "2/3", 0.3441], ["Ca", "1c", "2/3", "1/3", 0.6645], ["Mg", "1a", 0, 0, 0.5009], ["Si", "1b", "1/3", "2/3", 0.7739], ["Si", "1c", "2/3", "1/3", 0.2262], ["O", "1b", "1/3", "2/3", 0.0046], ["O", "1c", "2/3", "1/3", 0.9923], ["O", "3d", 0.1747, 0.8253, 0.6783], ["O", "3d", 0.8247, 0.1753, 0.3231]], "relaxed_in": "r²SCAN", "starting_structure": "a calculated one from the Materials Project"}, "values": {"gap_slope_with_pressure_meV_per_GPa": 59.6, "gap_slope_with_log_volume_eV": -6.68, "least_direct_gap_slope_with_log_volume_eV": -5.79, "hydrostatic_bulk_modulus_GPa": 112}, "ground_state": {"method": "r²SCAN", "program": "dft", "energy_above_hull_meV_per_atom": 14, "band_gap_eV": 5.74, "magnetic_order": "none"}, "notes_on_the_results": {"notes": ["With 2% less and more volume (steps of 0.02 in ln V), and the shape and atoms relaxed, the pressure changes by +2.34 and −2.14 GPa, which is a bulk modulus of 112 GPa. Each 1% of volume changes a by 0.36% and c by 0.28%.", "The r²SCAN gap changes by +132 meV when squeezed and by −135 meV when stretched, so dE/d ln V is −6.68 eV and dE/dP is 59.6 meV per GPa.", "The least direct gap changes by +114 meV when squeezed and by −118 meV when stretched, so its dE/d ln V is −5.79 eV and its dE/dP is 51.7 meV per GPa."]}, "run_times": {"this_property": ["r²SCAN relaxation in a fixed cell, 5 runs (14 atoms, 288 k-points): from 9 s (1 step) to 25 s (6 steps) on 16 vCPUs (AMD EPYC), summing to 86 s.", "r²SCAN single point with band energies, 3 runs (14 atoms, bands at 45 k-points): from 17 s to 23 s (both of those: 72 k-points) on 4 vCPUs (AMD EPYC), summing to 60 s.", "Together these used 27 vCPU-minutes."]}}